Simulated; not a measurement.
{"formula": "Sr2NiBiN", "space_group": "P4/mmm", "property": "plasma frequency and Fermi velocity", "method": {"name": "r²SCAN", "program": "The DFT code and BoltzTraP2 26.3.1", "known_error": "In our tests on 28 metals, its plasma frequencies missed the measured ones by 13% in the median and were mostly too high, most of all in the magnets Fe and FeSn, at 1.7 and 2.6 times the measured."}, "notes": ["BoltzTraP2 interpolated the bands from 175 irreducible k-points. The sums over the Fermi surface are at 300 K, without spin–orbit coupling. The plasma frequency is Drude's, unscreened. All electrons are taken to have one mean free path λ, which isn't calculated. Correlations that make electrons heavier are left out."], "caution": "Some of these results are doubtful; see the notes after them.", "values": {"plasma_frequency_eV": 4.38, "rms_fermi_velocity_1e5_m_per_s": 7.23, "resistivity_times_mean_free_path_1e-16_ohm_m2": 20.3, "lowest_plasma_frequency_eV": 1.06, "highest_plasma_frequency_eV": 7.43, "resistivity_times_mean_free_path_along_best_axis_1e-16_ohm_m2": 7.19, "resistivity_times_mean_free_path_along_worst_axis_1e-16_ohm_m2": 238}, "structure": {"cell": {"a": 5.752, "c": 3.551}, "sites": [["Sr", "2e", 0, 0.5, 0.5], ["Ni", "1a", 0, 0, 0], ["Bi", "1c", 0.5, 0.5, 0], ["N", "1b", 0, 0, 0.5]], "relaxed_in": "r²SCAN", "starting_structure": "a calculated one from the Alexandria database"}, "ground_state": {"method": "r²SCAN", "program": "dft", "energy_above_hull_meV_per_atom": 78, "magnetic_order": "none"}, "notes_on_the_results": {"notes": ["The plasma frequency is 1.06 eV in the ab plane and 7.43 along c, with a root mean square of 4.38. On their own k-mesh, these sums have 0.33 states per eV and atom at the Fermi level.", "The resistivity times λ is 238 × 10⁻¹⁶ Ω m² in the ab plane and 7.19 along c, with a harmonic mean of 20.3.", "Its free electrons move almost only along one direction. Such a metal often opens a gap by a Peierls distortion, which needs a larger cell or less symmetry than the relaxation allows."]}, "run_times": {"this_property": ["r²SCAN single point with band energies, 3 runs (5 atoms, 350 k-points): from 12 s (bands at 75 k-points) to 16 s (bands at 320 k-points) on 4 vCPUs (Intel Xeon), summing to 40 s.", "BoltzTraP2, band interpolation and Boltzmann transport, 2 runs (5 atoms, 3 bands): 5 s (75 irreducible k-points) and 5 s (175 irreducible k-points) on 4 vCPUs (Intel Xeon).", "Together these used 3.3 vCPU-minutes."]}}